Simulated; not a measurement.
{"formula": "DyI3", "space_group": "C2/m", "property": "band gap", "method": {"name": "HSE06, without phonons or spin–orbit coupling, but for the values that name the coupling", "program": "our DFT code", "known_error": "In our tests on six semiconductors with 4f electrons in the core, HSE06's gap was narrower than the measured one, mostly an edge of absorption, by 0.35 eV on average and by up to 0.6."}, "notes": ["Real 4f levels can lie within the gap, and absorb light below it.", "Coordinates of k are in the reciprocal axes of the conventional cell.", "The remaining notes are on the crystal's structure and ground state.", "Dy is calculated as trivalent, with its 4f electrons held in the core, so their moment and levels are left out. Its PAW file is pslibrary's, regenerated with an added f projector that was set by agreement with VASP.", "The ground state's values with spin–orbit coupling are our DFT code's without it, plus the changes that VASP finds in r²SCAN, since our DFT code can't add it with our PAW files that hold 4f electrons in the core."], "caution": "The crystal's structure or ground state is in some doubt; see the notes after the results.", "values": {"band_gap_eV": 3.53, "gap_type": "direct", "valence_top_at": "zone-boundary point k = (0, 1, 0)", "conduction_bottom_at": "zone-boundary point k = (0, 1, 0)", "least_direct_gap_eV": 3.53, "band_gap_with_spin_orbit_eV": 3.21, "least_direct_gap_with_spin_orbit_eV": 3.39}, "structure": {"cell": {"a": 7.481, "b": 12.946, "c": 7.419, "beta": 109.58}, "sites": [["Dy", "4g", 0, 0.1665, 0], ["I", "4i", 0.2396, 0, 0.2529], ["I", "8j", 0.2465, 0.1708, 0.751]], "relaxed_in": "r²SCAN+rVV10", "starting_structure": "a calculated one from the Alexandria database"}, "ground_state": {"method": "r²SCAN+rVV10", "program": "our DFT code", "energy_above_hull_meV_per_atom": 0, "band_gap_eV": 2.97, "band_gap_with_spin_orbit_eV": 2.65, "magnetic_order_without_4f_moments": "none"}, "notes_on_the_results": {"notes": ["The valence bands are as high at Γ, to within 0.01 eV.", "The gap with spin–orbit coupling is HSE06's, less the 0.32 eV that the coupling takes from the gap in VASP's r²SCAN on this structure. That is only an estimate, and may be too wide, since VASP's band edges weren't searched for. The least direct gap with it is estimated in the same way. The coupling can't be added in our DFT code, since our PAW files with 4f electrons in the core are only scalar-relativistic.", "The remaining notes are on the crystal's structure and ground state.", "The ground state's band edges weren't searched for again with spin–orbit coupling, so its gap with that may be too wide."]}, "run_times": {"this_property": ["Our DFT code, HSE06 single point with band energies (8 atoms, 3×3×3 k-mesh, bands at 5 k-points): 53 s on 16 vCPUs (AMD EPYC)."]}}